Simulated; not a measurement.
{"material": "amorphous Hf₀.₈La₀.₂O₁.₉ on Si₃Ge", "family": "amorphous insulators on silicon, germanium and other cubic channels", "design": {"channel": "Si3Ge", "host": "Hf", "guest": "La", "share": 0.2, "nitrogen": 0}, "what": "one periodic stack of amorphous Hf₀.₈La₀.₂O₁.₉ and Si₃Ge(001), with two interfaces", "formula": "Hf32La8Ge24O92Si64", "method": "A stack is periodic, with two abrupt interfaces on Si₃Ge(001), and has no native oxide, interlayer, hydrogen or fixed charge. The insulator has just enough extra anions to take the electrons of the faces' cut bonds. The channel is an unstrained, ordered cell of eight atoms, and not a random alloy. The insulator was melted and quenched between the faces by the learned potential PET-MAD, with every mass set to 25 u, under restraints that keep the channel whole, its back bonds free of anions, the anions apart and the film unpolarised. Then r²SCAN relaxed it for up to about eight steps at one k-point, with the channel's inner planes held, and lined up the two sides by the potentials at their atoms. The insulator's edges are medians over 6 cells of the glass alone, which PET-MAD quenched and r²SCAN relaxed. They are from PBE0 with 1/ε∞ of exact exchange, in one snapshot of PET-MAD's zero-point and 300 K vibrations. The channel's edges are HSE06's at r²SCAN's lattice, with the valence edge raised as spin–orbit coupling raises r²SCAN's. The code is our DFT code, but for the channel's lattice and spin–orbit shift and the glass's ε∞, which are VASP's.", "check_against_measurements": {"summary": "This method failed its check, against internal photoemission from one group on 12 channels and photoemission from seven groups on silicon. Between channels, a change in the insulator's conduction edge over the channel's valence edge was 0.68 eV off (root mean square), where 0.5 was allowed and predicting no change gives 0.70. A change of insulator was 0.69 eV off for electrons, against 0.64, and 0.87 for holes, against 0.92. Without silica, both were about twice as far off as predicting no change. Against internal photoemission, the conduction edges of insulators other than silica lay 0.5 eV too low on silicon, on average, and 0.5 eV too high on germanium. Barriers for holes were 0.7 eV too high on average, and Al₂O₃'s and HfO₂'s on silicon 0.9 to 2.3 eV too high. Nine of the alloy channels weren't compared, SiGe among them. The channel's gap, which the barrier for electrons subtracts, is unchecked, as are the density, the permittivity and the bonds.", "properties": {}}, "caveats": ["The potential feels no long-range field, and it sets where the ions near the interface end up, and so the interface's dipole. Melting eight pairs again in r²SCAN moved their mean barriers by up to 0.7 eV, and the standard errors leave that out.", "A stack has a gap if r²SCAN gives it over 0.3 eV at its one k-point. The others are averaged in, and the mean is unsound if they are the majority.", "By our own rule, a cell is partly crystallised if its cations' strongest Bragg peak is over half a perfect crystal's. Glassy ones have 0.15 to 0.4 of it, and some lie between.", "The hybrid's gaps of these glasses can miss those of real films by about 2 eV either way. Silica's is 9.9 eV against a measured 8.9 (Afanas'ev and Stesmans, 2000)."], "against_photoemission": "This very pair wasn't compared. In the check's HfO₂ on Si, the insulator's conduction edge over the channel's valence edge is 0.65 eV below the median of 3 series of measurements (whose values span 0.1 eV), and the barrier for holes is 1.12 eV above the median of 6 series of measurements (whose values span 0.6 eV). In the check's Hf₀.₉Si₀.₁O₂ on Si, the insulator's conduction edge over the channel's valence edge is 0.25 eV below one group's measured value, and the barrier for holes is 0.63 eV above one group's measured value. This design may miss by another amount.", "this_stack": {"electron_barrier_ev": 1.989, "hole_barrier_ev": 3.325, "r2scan_gap_at_one_k_point_ev": 1.186}, "mean_of_all_stacks": {"electron_barrier_ev": 1.893, "hole_barrier_ev": 3.417, "percent_with_a_gap": 90.0}, "partly_crystallised": false, "strongest_bragg_peak_of_the_cations": 0.227, "mean_atom_of_the_channel_faces": {"bonds_to_insulator_anions": 2.062, "bonds_to_insulator_cations": 0.062, "bonds_along_the_face": 0.0, "share_with_under_four_bonds": 0.0}, "largest_force_left_ev_angstrom": 0.081, "quench_ps": 13.8, "structure_from_learned_potential": {"lattice_angstrom": [[10.99, 0.0, 0.0], [0.0, 10.99, 0.0], [0.0, 0.0, 30.241]], "sites_fractional": [["Si", 0.987, 0.9687, 0.4555], ["Si", 0.2644, 0.2657, 0.4487], ["Si", 0.0229, 0.5206, 0.4553], ["Si", 0.2196, 0.7359, 0.4588], ["Si", 0.5229, 0.0226, 0.4612], ["Si", 0.7385, 0.2194, 0.4552], ["Si", 0.4723, 0.4697, 0.4566], ["Si", 0.7656, 0.7764, 0.4566], ["Ge", 0.122, 0.3784, 0.4076], ["Si", 0.3828, 0.123, 0.4112], ["Ge", 0.1237, 0.8679, 0.408], ["Si", 0.3737, 0.627, 0.4143], ["Ge", 0.6239, 0.3677, 0.4128], ["Si", 0.8839, 0.1209, 0.4108], ["Ge", 0.6173, 0.8751, 0.4114], ["Si", 0.8744, 0.6281, 0.4133], ["Si", 0.9987, 0.2488, 0.3637], ["Ge", 0.2532, 0.0011, 0.3647], ["Si", 0.9949, 0.7452, 0.3633], ["Ge", 0.2528, 0.505, 0.3634], ["Si", 0.5001, 0.2478, 0.3637], ["Ge", 0.751, 0.9997, 0.3642], ["Si", 0.4966, 0.7476, 0.3655], ["Ge", 0.75, 0.5009, 0.3664], ["Si", 0.1236, 0.1264, 0.318], ["Si", 0.3764, 0.3736, 0.318], ["Si", 0.1236, 0.6264, 0.318], ["Si", 0.3764, 0.8736, 0.318], ["Si", 0.6236, 0.1264, 0.318], ["Si", 0.8764, 0.3736, 0.318], ["Si", 0.6236, 0.6264, 0.318], ["Si", 0.8764, 0.8736, 0.318], ["Si", 0.9986, 0.0014, 0.2736], ["Si", 0.2514, 0.2486, 0.2736], ["Si", 0.9986, 0.5014, 0.2736], ["Si", 0.2514, 0.7486, 0.2736], ["Si", 0.4986, 0.0014, 0.2736], ["Si", 0.7514, 0.2486, 0.2736], ["Si", 0.4986, 0.5014, 0.2736], ["Si", 0.7514, 0.7486, 0.2736], ["Ge", 0.1236, 0.3736, 0.2281], ["Si", 0.3764, 0.1264, 0.2281], ["Ge", 0.1236, 0.8736, 0.2281], ["Si", 0.3764, 0.6264, 0.2281], ["Ge", 0.6236, 0.3736, 0.2281], ["Si", 0.8764, 0.1264, 0.2281], ["Ge", 0.6236, 0.8736, 0.2281], ["Si", 0.8764, 0.6264, 0.2281], ["Si", 0.9986, 0.2486, 0.1817], ["Ge", 0.2514, 0.0014, 0.1817], ["Si", 0.9986, 0.7486, 0.1817], ["Ge", 0.2514, 0.5014, 0.1817], ["Si", 0.4986, 0.2486, 0.1817], ["Ge", 0.7514, 0.0014, 0.1817], ["Si", 0.4986, 0.7486, 0.1817], ["Ge", 0.7514, 0.5014, 0.1817], ["Si", 0.1236, 0.1264, 0.1363], ["Si", 0.3764, 0.3736, 0.1363], ["Si", 0.1236, 0.6264, 0.1363], ["Si", 0.3764, 0.8736, 0.1363], ["Si", 0.6236, 0.1264, 0.1363], ["Si", 0.8764, 0.3736, 0.1363], ["Si", 0.6236, 0.6264, 0.1363], ["Si", 0.8764, 0.8736, 0.1363], ["Si", 0.9989, 0.002, 0.0914], ["Si", 0.2557, 0.2463, 0.0888], ["Si", 0.003, 0.5002, 0.0909], ["Si", 0.2496, 0.7493, 0.0949], ["Si", 0.5006, 0.0008, 0.0887], ["Si", 0.7522, 0.2486, 0.093], ["Si", 0.4978, 0.5024, 0.0915], ["Si", 0.7484, 0.7524, 0.0887], ["Ge", 0.1318, 0.3753, 0.0437], ["Si", 0.3813, 0.1254, 0.0402], ["Ge", 0.1227, 0.8662, 0.0492], ["Si", 0.374, 0.6351, 0.0493], ["Ge", 0.6221, 0.3695, 0.0481], ["Si", 0.8833, 0.1359, 0.0469], ["Ge", 0.6205, 0.8743, 0.0387], ["Si", 0.8832, 0.6303, 0.0461], ["Si", 0.9891, 0.2732, 0.9988], ["Ge", 0.2582, 0.9714, 0.9992], ["Si", 0.0232, 0.7325, 0.9987], ["Ge", 0.2449, 0.5274, 0.9977], ["Si", 0.5291, 0.2336, 0.9966], ["Ge", 0.7493, 0.0293, 0.9971], ["Si", 0.4708, 0.7573, 0.9963], ["Ge", 0.7707, 0.4814, 0.0046], ["O", 0.1184, 0.6304, 0.4676], ["O", 0.6389, 0.1446, 0.9809], ["O", 0.2092, 0.2209, 0.4952], ["Hf", 0.0979, 0.1667, 0.6099], ["O", 0.3577, 0.0584, 0.9306], ["O", 0.3219, 0.5986, 0.624], ["O", 0.8797, 0.485, 0.7918], ["O", 0.7486, 0.3014, 0.8115], ["Hf", 0.0734, 0.2767, 0.8914], ["O", 0.635, 0.4109, 0.8798], ["O", 0.3097, 0.5106, 0.8082], ["O", 0.2205, 0.1714, 0.765], ["Hf", 0.5382, 0.0285, 0.8266], ["O", 0.3625, 0.3756, 0.8763], ["La", 0.8158, 0.6807, 0.5753], ["O", 0.0384, 0.9802, 0.5062], ["O", 0.0901, 0.7716, 0.6723], ["O", 0.9428, 0.1635, 0.7562], ["O", 0.789, 0.4246, 0.6895], ["O", 0.4266, 0.1789, 0.8286], ["O", 0.0089, 0.3928, 0.7311], ["O", 0.2385, 0.9152, 0.6102], ["O", 0.0753, 0.7196, 0.5709], ["O", 0.3244, 0.7844, 0.6912], ["O", 0.4676, 0.3115, 0.5587], ["Hf", 0.9654, 0.7901, 0.7264], ["O", 0.5285, 0.8577, 0.6577], ["Hf", 0.2669, 0.5416, 0.882], ["O", 0.4629, 0.594, 0.8818], ["O", 0.6547, 0.0582, 0.6277], ["O", 0.6562, 0.4626, 0.7549], ["Hf", 0.3477, 0.4057, 0.6542], ["O", 0.7178, 0.5153, 0.9511], ["O", 0.5372, 0.6658, 0.9637], ["O", 0.2525, 0.8033, 0.5058], ["O", 0.6102, 0.8392, 0.8353], ["O", 0.8635, 0.8874, 0.4674], ["O", 0.8318, 0.0272, 0.9467], ["Hf", 0.4691, 0.875, 0.7238], ["Hf", 0.1369, 0.8824, 0.5573], ["O", 0.5897, 0.6326, 0.5779], ["Hf", 0.824, 0.3293, 0.7534], ["O", 0.7253, 0.3293, 0.5867], ["O", 0.8674, 0.9224, 0.6931], ["Hf", 0.2812, 0.9039, 0.9036], ["O", 0.7938, 0.6334, 0.8536], ["O", 0.2252, 0.1897, 0.8677], ["O", 0.717, 0.0408, 0.8083], ["La", 0.4335, 0.0083, 0.6038], ["O", 0.0014, 0.2801, 0.6562], ["Hf", 0.4112, 0.1985, 0.8968], ["O", 0.5758, 0.1141, 0.8846], ["O", 0.3364, 0.5207, 0.9492], ["Hf", 0.3801, 0.1784, 0.727], ["O", 0.1134, 0.9123, 0.7394], ["Hf", 0.4531, 0.7374, 0.8377], ["O", 0.113, 0.0875, 0.6716], ["O", 0.9119, 0.3675, 0.8835], ["La", 0.8483, 0.0509, 0.5514], ["Hf", 0.9788, 0.953, 0.9154], ["O", 0.3685, 0.3649, 0.4688], ["O", 0.7273, 0.1907, 0.723], ["Hf", 0.5913, 0.449, 0.5646], ["O", 0.4441, 0.8059, 0.5844], ["Hf", 0.7903, 0.0304, 0.7484], ["O", 0.7104, 0.7471, 0.505], ["Hf", 0.4983, 0.681, 0.6332], ["O", 0.4823, 0.9673, 0.5083], ["Hf", 0.8773, 0.3762, 0.5458], ["O", 0.2209, 0.3624, 0.6064], ["O", 0.1334, 0.4401, 0.913], ["Hf", 0.9609, 0.4614, 0.6648], ["Hf", 0.0867, 0.2276, 0.7159], ["O", 0.1278, 0.9234, 0.8708], ["Hf", 0.1937, 0.9234, 0.6782], ["O", 0.9662, 0.492, 0.5964], ["O", 0.8818, 0.8656, 0.8717], ["O", 0.8047, 0.2524, 0.5016], ["O", 0.4254, 0.3361, 0.762], ["O", 0.1332, 0.521, 0.6597], ["Hf", 0.0569, 0.5102, 0.7957], ["O", 0.2582, 0.148, 0.5789], ["O", 0.0877, 0.5937, 0.8517], ["La", 0.9416, 0.5601, 0.9101], ["O", 0.4552, 0.2519, 0.6704], ["O", 0.9064, 0.9025, 0.7814], ["Hf", 0.707, 0.4871, 0.8262], ["O", 0.0958, 0.6482, 0.7512], ["O", 0.7938, 0.8809, 0.5927], ["O", 0.1527, 0.9588, 0.9534], ["O", 0.5654, 0.5999, 0.8097], ["O", 0.4011, 0.921, 0.8522], ["O", 0.3588, 0.0159, 0.689], ["La", 0.0853, 0.0288, 0.8082], ["Hf", 0.7276, 0.6028, 0.7111], ["La", 0.6587, 0.2632, 0.6542], ["O", 0.9628, 0.7887, 0.9544], ["O", 0.9674, 0.2252, 0.5687], ["O", 0.118, 0.6273, 0.9798], ["O", 0.048, 0.2152, 0.955], ["Hf", 0.5354, 0.4997, 0.9288], ["O", 0.7023, 0.7027, 0.65], ["Hf", 0.2941, 0.3137, 0.5446], ["O", 0.4146, 0.754, 0.7732], ["La", 0.7669, 0.2072, 0.8812], ["O", 0.2472, 0.291, 0.6947], ["O", 0.3397, 0.5169, 0.709], ["La", 0.4899, 0.7456, 0.517], ["Hf", 0.7141, 0.8985, 0.6539], ["O", 0.4864, 0.3079, 0.9518], ["O", 0.8924, 0.3806, 0.9844], ["O", 0.4643, 0.0318, 0.7624], ["O", 0.7972, 0.7127, 0.7583], ["Hf", 0.7856, 0.7979, 0.8236], ["O", 0.3627, 0.8472, 0.9741], ["O", 0.2406, 0.491, 0.5382], ["Hf", 0.1606, 0.5576, 0.5894], ["O", 0.5438, 0.6407, 0.7083], ["O", 0.6521, 0.925, 0.7232], ["O", 0.5171, 0.5201, 0.5042], ["Hf", 0.3, 0.3136, 0.8156], ["O", 0.1155, 0.3495, 0.8196], ["O", 0.7546, 0.5082, 0.5373], ["Hf", 0.4674, 0.5253, 0.7596], ["O", 0.0241, 0.0038, 0.5902], ["O", 0.5228, 0.464, 0.6313], ["O", 0.2923, 0.7296, 0.8802], ["O", 0.9819, 0.4567, 0.5005], ["O", 0.9715, 0.1146, 0.8746], ["O", 0.9063, 0.63, 0.6885], ["Hf", 0.2098, 0.6456, 0.6993], ["O", 0.6388, 0.1147, 0.4709]]}, "structure_after_r2scan": {"lattice_angstrom": [[10.99, 0.0, 0.0], [0.0, 10.99, 0.0], [0.0, 0.0, 30.241]], "sites_fractional": [["Si", 0.9865, 0.9654, 0.4537], ["Si", 0.2638, 0.264, 0.4482], ["Si", 0.0211, 0.5186, 0.4551], ["Si", 0.2197, 0.7308, 0.458], ["Si", 0.5216, 0.019, 0.4604], ["Si", 0.7362, 0.2163, 0.4546], ["Si", 0.4712, 0.4676, 0.4558], ["Si", 0.766, 0.7747, 0.4559], ["Ge", 0.1201, 0.3762, 0.4079], ["Si", 0.3823, 0.1218, 0.4112], ["Ge", 0.1253, 0.8651, 0.4075], ["Si", 0.374, 0.6252, 0.414], ["Ge", 0.624, 0.3669, 0.4129], ["Si", 0.8845, 0.1213, 0.411], ["Ge", 0.6167, 0.8724, 0.4111], ["Si", 0.8747, 0.6271, 0.4131], ["Si", 0.998, 0.2482, 0.3632], ["Ge", 0.2531, 0.0007, 0.3642], ["Si", 0.9948, 0.7442, 0.3628], ["Ge", 0.2515, 0.5034, 0.3633], ["Si", 0.5, 0.247, 0.3636], ["Ge", 0.7513, 0.9995, 0.3642], ["Si", 0.4956, 0.7463, 0.3648], ["Ge", 0.7498, 0.5003, 0.3659], ["Si", 0.1236, 0.1264, 0.318], ["Si", 0.3764, 0.3736, 0.318], ["Si", 0.1236, 0.6264, 0.318], ["Si", 0.3764, 0.8736, 0.318], ["Si", 0.6236, 0.1264, 0.318], ["Si", 0.8764, 0.3736, 0.318], ["Si", 0.6236, 0.6264, 0.318], ["Si", 0.8764, 0.8736, 0.318], ["Si", 0.9986, 0.0014, 0.2736], ["Si", 0.2514, 0.2486, 0.2736], ["Si", 0.9986, 0.5014, 0.2736], ["Si", 0.2514, 0.7486, 0.2736], ["Si", 0.4986, 0.0014, 0.2736], ["Si", 0.7514, 0.2486, 0.2736], ["Si", 0.4986, 0.5014, 0.2736], ["Si", 0.7514, 0.7486, 0.2736], ["Ge", 0.1236, 0.3736, 0.2281], ["Si", 0.3764, 0.1264, 0.2281], ["Ge", 0.1236, 0.8736, 0.2281], ["Si", 0.3764, 0.6264, 0.2281], ["Ge", 0.6236, 0.3736, 0.2281], ["Si", 0.8764, 0.1264, 0.2281], ["Ge", 0.6236, 0.8736, 0.2281], ["Si", 0.8764, 0.6264, 0.2281], ["Si", 0.9986, 0.2486, 0.1817], ["Ge", 0.2514, 0.0014, 0.1817], ["Si", 0.9986, 0.7486, 0.1817], ["Ge", 0.2514, 0.5014, 0.1817], ["Si", 0.4986, 0.2486, 0.1817], ["Ge", 0.7514, 0.0014, 0.1817], ["Si", 0.4986, 0.7486, 0.1817], ["Ge", 0.7514, 0.5014, 0.1817], ["Si", 0.1236, 0.1264, 0.1363], ["Si", 0.3764, 0.3736, 0.1363], ["Si", 0.1236, 0.6264, 0.1363], ["Si", 0.3764, 0.8736, 0.1363], ["Si", 0.6236, 0.1264, 0.1363], ["Si", 0.8764, 0.3736, 0.1363], ["Si", 0.6236, 0.6264, 0.1363], ["Si", 0.8764, 0.8736, 0.1363], ["Si", 0.9999, 0.0012, 0.0911], ["Si", 0.2544, 0.248, 0.0893], ["Si", 0.0025, 0.5001, 0.0911], ["Si", 0.2451, 0.7543, 0.094], ["Si", 0.5008, 0.9997, 0.0889], ["Si", 0.7496, 0.2504, 0.0932], ["Si", 0.4953, 0.5046, 0.092], ["Si", 0.7474, 0.7531, 0.0886], ["Ge", 0.1295, 0.3749, 0.0433], ["Si", 0.382, 0.1276, 0.0416], ["Ge", 0.127, 0.8764, 0.0451], ["Si", 0.3714, 0.6371, 0.05], ["Ge", 0.6181, 0.373, 0.0482], ["Si", 0.8807, 0.1357, 0.0481], ["Ge", 0.6179, 0.8733, 0.0376], ["Si", 0.8825, 0.6309, 0.0464], ["Si", 0.9823, 0.2729, 0.0001], ["Ge", 0.2668, 0.9854, 0.9918], ["Si", 0.0227, 0.7332, 0.9992], ["Ge", 0.2411, 0.5299, 0.9998], ["Si", 0.5275, 0.2347, 0.9979], ["Ge", 0.7449, 0.032, 0.9993], ["Si", 0.4657, 0.7557, 0.996], ["Ge", 0.7665, 0.4833, 0.0056], ["O", 0.118, 0.6266, 0.4681], ["O", 0.6392, 0.1494, 0.9805], ["O", 0.2084, 0.2181, 0.4947], ["Hf", 0.0947, 0.1615, 0.609], ["O", 0.3389, 0.0526, 0.9374], ["O", 0.3131, 0.594, 0.6256], ["O", 0.8748, 0.4749, 0.7922], ["O", 0.7423, 0.2915, 0.813], ["Hf", 0.0575, 0.27, 0.8923], ["O", 0.6263, 0.4053, 0.8809], ["O", 0.2721, 0.4958, 0.8108], ["O", 0.2105, 0.1659, 0.7658], ["Hf", 0.5255, 0.0198, 0.8285], ["O", 0.3492, 0.3652, 0.8776], ["La", 0.8133, 0.6755, 0.5765], ["O", 0.0387, 0.9722, 0.5047], ["O", 0.0828, 0.7632, 0.673], ["O", 0.9343, 0.1527, 0.7562], ["O", 0.785, 0.4153, 0.6901], ["O", 0.4123, 0.1696, 0.831], ["O", 0.0052, 0.3811, 0.7311], ["O", 0.2333, 0.9049, 0.6102], ["O", 0.0696, 0.7135, 0.5704], ["O", 0.3145, 0.7784, 0.6937], ["O", 0.4663, 0.3044, 0.5563], ["Hf", 0.9578, 0.7833, 0.727], ["O", 0.5189, 0.8468, 0.6584], ["Hf", 0.2533, 0.5307, 0.8843], ["O", 0.4505, 0.584, 0.8822], ["O", 0.6379, 0.0523, 0.6298], ["O", 0.6515, 0.4519, 0.7552], ["Hf", 0.3368, 0.4, 0.6554], ["O", 0.7114, 0.5124, 0.9516], ["O", 0.529, 0.6617, 0.9632], ["O", 0.2526, 0.7977, 0.5053], ["O", 0.5971, 0.8286, 0.8377], ["O", 0.8601, 0.8893, 0.4663], ["O", 0.8227, 0.0218, 0.9478], ["Hf", 0.4588, 0.8727, 0.7243], ["Hf", 0.1363, 0.8739, 0.5562], ["O", 0.588, 0.627, 0.5781], ["Hf", 0.8201, 0.3193, 0.7551], ["O", 0.7219, 0.3274, 0.5877], ["O", 0.8565, 0.9138, 0.6937], ["Hf", 0.2639, 0.8888, 0.9027], ["O", 0.7812, 0.6266, 0.8532], ["O", 0.2129, 0.1785, 0.8708], ["O", 0.7038, 0.0249, 0.8087], ["La", 0.4293, 0.001, 0.602], ["O", 0.9952, 0.2709, 0.6557], ["Hf", 0.3952, 0.1906, 0.8991], ["O", 0.5599, 0.105, 0.8866], ["O", 0.3282, 0.5119, 0.9504], ["Hf", 0.372, 0.1731, 0.7284], ["O", 0.1023, 0.9095, 0.7387], ["Hf", 0.4431, 0.7275, 0.8382], ["O", 0.1066, 0.0787, 0.6697], ["O", 0.896, 0.3609, 0.8863], ["La", 0.851, 0.0419, 0.5482], ["Hf", 0.9679, 0.9462, 0.9164], ["O", 0.3661, 0.3645, 0.468], ["O", 0.7196, 0.183, 0.724], ["Hf", 0.5877, 0.4432, 0.5642], ["O", 0.438, 0.7967, 0.5836], ["Hf", 0.7792, 0.0216, 0.749], ["O", 0.7136, 0.744, 0.5048], ["Hf", 0.4914, 0.6711, 0.6325], ["O", 0.482, 0.9644, 0.5081], ["Hf", 0.8739, 0.3717, 0.5456], ["O", 0.2141, 0.3535, 0.6062], ["O", 0.1195, 0.4323, 0.9148], ["Hf", 0.9573, 0.4513, 0.6657], ["Hf", 0.0783, 0.2151, 0.7153], ["O", 0.1128, 0.9096, 0.8693], ["Hf", 0.1871, 0.9149, 0.6776], ["O", 0.9626, 0.4854, 0.5969], ["O", 0.8678, 0.8585, 0.8728], ["O", 0.7996, 0.2492, 0.5018], ["O", 0.4141, 0.3286, 0.765], ["O", 0.1296, 0.5111, 0.6607], ["Hf", 0.0553, 0.5022, 0.7984], ["O", 0.2582, 0.141, 0.579], ["O", 0.0701, 0.5868, 0.854], ["La", 0.9255, 0.5557, 0.9129], ["O", 0.4507, 0.2533, 0.6741], ["O", 0.8967, 0.8943, 0.782], ["Hf", 0.6996, 0.4775, 0.8268], ["O", 0.0865, 0.6418, 0.7525], ["O", 0.7842, 0.8795, 0.5925], ["O", 0.1403, 0.9499, 0.9515], ["O", 0.5496, 0.5845, 0.8101], ["O", 0.3881, 0.9135, 0.8543], ["O", 0.3508, 0.0112, 0.6897], ["La", 0.0717, 0.0229, 0.8086], ["Hf", 0.7257, 0.5942, 0.7107], ["La", 0.6523, 0.257, 0.6545], ["O", 0.9547, 0.7813, 0.9548], ["O", 0.9632, 0.2194, 0.5682], ["O", 0.1178, 0.629, 0.9794], ["O", 0.0367, 0.2097, 0.9562], ["Hf", 0.5265, 0.4952, 0.9301], ["O", 0.6995, 0.6979, 0.6505], ["Hf", 0.2926, 0.308, 0.5445], ["O", 0.4108, 0.7503, 0.7736], ["La", 0.752, 0.2023, 0.8858], ["O", 0.2386, 0.28, 0.6942], ["O", 0.3299, 0.5079, 0.7111], ["La", 0.4927, 0.7422, 0.5165], ["Hf", 0.7039, 0.8914, 0.6541], ["O", 0.4782, 0.3026, 0.9523], ["O", 0.8869, 0.3809, 0.985], ["O", 0.4554, 0.0271, 0.7639], ["O", 0.7882, 0.7041, 0.7585], ["Hf", 0.7741, 0.7931, 0.8247], ["O", 0.3585, 0.8426, 0.9721], ["O", 0.238, 0.4855, 0.5394], ["Hf", 0.1538, 0.5508, 0.5899], ["O", 0.5395, 0.6204, 0.706], ["O", 0.6416, 0.9175, 0.7232], ["O", 0.5155, 0.5168, 0.5038], ["Hf", 0.2829, 0.3025, 0.8175], ["O", 0.0958, 0.333, 0.8227], ["O", 0.7518, 0.5042, 0.5374], ["Hf", 0.4695, 0.5112, 0.7572], ["O", 0.0233, 0.9977, 0.5881], ["O", 0.5105, 0.4573, 0.6294], ["O", 0.2788, 0.7187, 0.8803], ["O", 0.9784, 0.454, 0.5002], ["O", 0.9579, 0.108, 0.8755], ["O", 0.9017, 0.6211, 0.6881], ["Hf", 0.2014, 0.6384, 0.7008], ["O", 0.6377, 0.1109, 0.4701]]}, "definitions": "The barrier for holes is the channel's valence edge less the insulator's, and that for electrons is the insulator's conduction edge less the channel's. By our own rule, the glass's valence edge passes over one filled level for every 20 anions, which in oxides usually puts it 0.2 to 0.7 eV under the highest, and with nitrogen can put it further. Its conduction edge passes over up to as many empty levels that are spread over fewer than ten atoms.", "run_times": ["r²SCAN and HSE06 on the channel's crystal in our DFT code (8 atoms): 120 s on 16 vCPUs (Intel Xeon).", "melt, quench and vibrations of the glass with PET-MAD, 6 runs (87 atoms): 775 to 842 s each on 4 vCPUs (Intel Xeon).", "r²SCAN relaxation of the glass in our DFT code, 6 runs (87 atoms): 113 to 552 s each on 16 vCPUs (AMD EPYC, Intel Xeon).", "levels of the glass in our DFT code, once with HSE06 and twice with dielectric-dependent PBE0, 6 runs (87 atoms): 281 to 565 s each on 16 vCPUs (AMD EPYC).", "melt and quench of the insulator on the channel with PET-MAD, 10 runs (220 atoms): 665 to 1,392 s each on 16 vCPUs (AMD EPYC, Intel Xeon).", "r²SCAN relaxation of the stack in our DFT code, 10 runs (220 atoms): 301 to 466 s each on 16 vCPUs (AMD EPYC, Intel Xeon)."]}